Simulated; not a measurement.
{"formula": "Sc8CO3N3", "space_group": "R-3m", "property": "Bader charges", "method": {"name": "r²SCAN, with Bader's analysis of the density", "program": "our DFT code", "known_error": "In our tests on over 100 crystals, our DFT code's and VASP's mean charges of an element differed by 0.01 e in the median, and by about 0.3 e at most, in perchlorates, where our DFT code's match a calculation with all the electrons."}, "notes": ["Sites are numbered by element in the order of the structure's list, and are given only where an element's atoms differ by 0.05 e or more.", "A Bader charge is not an oxidation state: in a salt it's usually smaller, and in an alloy it also counts how the atoms share the space.", "Our own script averages the atoms' charges, and gives any maximum of the density on a bond between two like atoms of a non-metal or metalloid to those atoms.", "Electrons between the atoms, as in an electride, count as an atom's unless the density has a maximum there."], "values": {"mean_charges_e": {"Sc": 1.67, "C": -2.17, "O": -1.54, "N": -1.98}, "charges_of_unlike_sites_e": {"Sc1": 1.82, "Sc2": 1.62}, "mean_basin_volumes_Å3": {"Sc": 10.1, "C": 15.2, "O": 13.1, "N": 14.3}, "electrons_outside_the_atoms_per_formula_unit": 0.62}, "structure": {"cell": {"a": 6.368, "c": 15.657}, "sites": [["Sc", "6c", 0, 0, 0.2446], ["Sc", "18h", 0.1614, 0.8386, 0.0828], ["C", "3a", 0, 0, 0], ["O", "9e", 0.5, 0, 0], ["N", "9d", 0.5, 0, 0.5]], "relaxed_in": "r²SCAN", "starting_structure": "a calculated one from the Alexandria database"}, "ground_state": {"method": "r²SCAN", "program": "our DFT code", "energy_above_hull_meV_per_atom": 15, "magnetic_order": "none"}, "notes_on_the_results": {"notes": ["The density has maxima away from the nuclei, whose 0.62 electrons per formula unit belong to no atom.", "The basins leave out 3% of the cell, where the density is under 0.001 electrons per bohr³ or belongs to no atom."]}, "run_times": {"this_property": ["Our DFT code, r²SCAN single point with Bader charges (15 atoms, 8×8×8 k-mesh): 30 s on 4 vCPUs (AMD EPYC)."]}}